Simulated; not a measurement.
{"formula": "Sr2RuTaO6", "space_group": "C2/m", "property": "magnetocrystalline anisotropy and orbital moments", "method": {"name": "r²SCAN with spin–orbit coupling, by second variation with a local stand-in for r²SCAN's exchange–correlation kernel in the spins' response", "program": "dft", "known_error": "On 20 ferromagnetic metals in our tests, given their measured structures and orders, it had the measured easy direction for 15 and the anisotropy constant within a factor of two for 10, but another order can reverse its sign."}, "notes": ["These values belong to the calculated collinear order, which may well not be the real one, and another order would have others.", "The finest k-mesh has 2,744 points, with 79 empty bands and a smearing of 0.1 eV.", "An element's sites are numbered as they come in the structure.", "The remaining notes are on the crystal's structure and ground state.", "Without a U, r²SCAN can turn an insulating oxide or halide with moments into a metal.", "The magnetic orders were compared without spin–orbit coupling, which is strong on Ru, and can change which is lowest.", "r²SCAN can give a metal moments that are too large, or that the real one lacks, and can choose the wrong order."], "structure": {"cell": {"a": 9.75, "b": 5.601, "c": 5.684, "beta": 125.83}, "sites": [["Sr", "4i", 0.252, 0, 0.7495], ["Ru", "2a", 0, 0, 0], ["Ta", "2d", 0, 0.5, 0.5], ["O", "4i", 0.2524, 0, 0.203], ["O", "8j", 0.0255, 0.2526, 0.2803]], "relaxed_in": "r²SCAN", "starting_structure": "a calculated one, made by putting other elements into a structure from the Materials Project or the Crystallography Open Database and relaxing it with the learned potential PET-OMat"}, "values": {"anisotropy_constant_MJ_per_m3": null}, "ground_state": {"method": "r²SCAN", "program": "dft", "energy_above_hull_meV_per_atom": 15, "magnetic_order": "ferromagnetic"}, "notes_on_the_results": {"notes": ["None of the figures below is given as a value, since it is an oxide or a halide that comes out as a metal, which is often false and then spoils the anisotropy.", "Spin–orbit coupling is added to the collinear state by second variation. In r²SCAN the spin moments within atomic spheres are Ru 0.61, O1 0.05, O2 0.04 μB. The net spin moment gives μ₀M = 0.09 T.", "The easiest direction comes out as b. Spins along [0.91 0 1] cost 0.081 meV per magnetic atom more, and along [−0.05 0 1], the hardest, 1.588. The barrier between the first two is K = 0.103 MJ/m³, to within about 0.050 from the k-points and their smearing.", "Orbital moments within atomic spheres, in second variation, with the spins along b and then along [0.91 0 1], and positive where parallel to the atom's spin: Ru 0.105 and 0.115; Ta −0.007 and −0.005; O1 0.002 and 0.007; O2 0.004 and 0.001 μB."]}, "run_times": {"this_property": ["r²SCAN single point with force-theorem magnetic anisotropy, 2 runs (10 atoms, 7×7×7 k-mesh, spin-polarised): 42 s and 2.0 min (14×14×14 k-mesh for the non-self-consistent bands) on 16 vCPUs (AMD EPYC).", "pymatgen, Ewald sums of magnetic dipoles: 1 s on 4 vCPUs (AMD EPYC).", "Together these used 43 vCPU-minutes."]}}